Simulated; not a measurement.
{"formula": "FePdPtAg", "space_group": "P4mm", "property": "relaxed structure and formation energy", "method": {"name": "r²SCAN", "program": "our DFT code", "known_error": "On magnetic metals in our tests, it missed measured formation enthalpies by 0.08 eV per atom and volumes by 2% on average. Its competing phases and elements may have used any of our builds. Put on one zero, their energies agreed within 0.13 meV per atom in nine of ten, but about one magnetic run in fifty ended in another state."}, "notes": ["A learned potential took the relaxation's first steps, and DFT finished it. No distortion of lower symmetry was looked for, except any that an order of spins or orbitals brings, so the crystal may be unstable against one.", "The values with spin–orbit coupling rest on a further run, with no atom moved and the spins started along c. All the others leave it out. In our tests on six compounds, our DFT code and VASP differed by 0.01 eV per atom on average in the coupling's effect on the formation energy.", "The hull is built from a list of measured and predicted phases of these elements, in the same method. Most of those were relaxed by a learned potential and then loosely by DFT, which in a few left the potential's cell as it was.", "In our tests the cohesive energies of 22 transition metals missed by 0.4 eV per atom on average, and a compound carries its elements' errors in proportion.", "The states at the Fermi level are averaged over about 0.1 eV.", "Our list of phases has no other structure of this formula, so none was compared.", "r²SCAN puts the magnetic metals Cr, Fe and Co too low in energy beside many of their compounds, so one that has been made can seem unstable, most of all where that element is among its competing phases. In our tests, the formation energies of CoSb, Co₂P, Zr₂Co, HfCo₂, FeGe, FeSi and Cr₃Si lay about 0.1 to 0.2 eV per atom above measured ones, but those of Pt's alloys with Cr or Fe (CrPt₃, FePt, FePt₃ and Fe₃Pt) lay about as far below.", "r²SCAN can give a metal moments that are too large, or that the real one lacks, and can choose the wrong order."], "structure": {"cell": {"a": 2.878, "c": 7.298}, "sites": [["Fe", "1a", 0, 0, 0], ["Pd", "1b", 0.5, 0.5, 0.2241], ["Pt", "1b", 0.5, 0.5, 0.7802], ["Ag", "1a", 0, 0, 0.4987]], "relaxed_in": "r²SCAN", "before_relaxation": {"source": "a calculated one from the Alexandria database", "space_group": "P4mm", "cell": {"a": 2.811, "c": 7.741}, "sites": [["Fe", "1a", 0, 0, 0], ["Pd", "1b", 0.5, 0.5, 0.2262], ["Pt", "1b", 0.5, 0.5, 0.7762], ["Ag", "1a", 0, 0, 0.4986]]}}, "values": {"formation_energy_eV_per_atom": -0.177, "energy_above_hull_meV_per_atom": 33, "cohesive_energy_eV_per_atom": 4.51, "band_gap_eV": 0.0, "states_at_fermi_level_per_eV_per_atom": 0.46, "unenhanced_sommerfeld_coefficient_mJ_per_K2_per_mol_of_atoms": 1.08, "density_g_per_cm3": 12.78, "volume_Å3_per_atom": 15.11, "magnetic_order": "ferromagnetic", "kind_of_order_is_decided_in_this_method": true, "net_moment_μB_per_formula_unit": 3.97, "formation_energy_with_spin_orbit_eV_per_atom": -0.165, "band_gap_with_spin_orbit_eV": 0.0, "states_at_fermi_level_with_spin_orbit_per_eV_per_atom": 0.47, "dimensions_of_bonding": 3, "is_polar": true, "nearest_neighbours_Å": {"Fe–Pt": 2.59, "Fe–Pd": 2.61, "Pd–Ag": 2.86}, "neighbours": {"Fe": "4 Pt at 2.59 Å, 4 Pd at 2.61 Å and 4 Fe at 2.88 Å [distorted cuboctahedron]", "Pd": "4 Fe at 2.61 Å, 4 Ag at 2.86 Å and 4 Pd at 2.88 Å", "Pt": "4 Fe at 2.59 Å, 4 Pt at 2.88 Å and 4 Ag at 2.89 Å", "Ag": "4 Pd at 2.86 Å, 4 Ag at 2.88 Å and 4 Pt at 2.89 Å [cuboctahedron]"}, "shortest_distances_of_other_pairs_Å": {"Pd–Pt": 3.24, "Fe–Ag": 3.64}, "lowest_mixture_of_other_formulas": [{"formula": "FePt", "space_group": "P4/mmm", "share_of_atoms": 0.352, "formation_energy_eV_per_atom": -0.341, "structure_is_from": "the Materials Project"}, {"formula": "PdAg3", "space_group": "P4/mmm", "share_of_atoms": 0.333, "formation_energy_eV_per_atom": -0.075, "structure_is_by_analogy": true}, {"formula": "Fe2Pd7", "space_group": "Fmmm", "share_of_atoms": 0.167, "formation_energy_eV_per_atom": -0.157, "structure_is_by_analogy": true}, {"formula": "FePdPt2", "space_group": "P4/mmm", "share_of_atoms": 0.148, "formation_energy_eV_per_atom": -0.261, "structure_is_by_analogy": true}], "energy_above_that_mixture_meV_per_atom": 33}, "notes_on_the_results": {"notes": ["The formation energy is relative to ferromagnetic bcc Fe, fcc Pd (ferromagnetic in r²SCAN, unlike the real metal; the moments lower that metal by about 10 meV per Pd atom), fcc Pt and fcc Ag."]}, "run_times": {"relaxation_and_ground_state": ["The learned potential PET-OMat, first guess at the structure, which DFT may not use (4 atoms): 7 s on 4 vCPUs (AMD EPYC).", "Our DFT code, r²SCAN single point, 14 runs: from 7 s (4 atoms, 726 k-points, light settings) to 70 s (16 atoms, 196 k-points, spin-polarised, light settings) on 4 vCPUs (AMD EPYC), summing to 4.9 min.", "Our DFT code, r²SCAN single point, 4 runs (spin-polarised): from 21 s (16 atoms, 192 k-points, light settings) to 61 s (16 atoms, 1,024 k-points) on 16 vCPUs (AMD EPYC), summing to 2.2 min.", "Our DFT code, r²SCAN relaxation (4 atoms, 600 k-points, spin-polarised, 8 steps): 30 s on 4 vCPUs (AMD EPYC).", "Our DFT code, r²SCAN relaxation, 4 runs (spin-polarised): from 14 s (8 atoms, 300 k-points, 5 steps) to 35 s (4 atoms, 4,096 k-points, 5 steps) on 16 vCPUs (AMD EPYC), summing to 98 s.", "Our DFT code, r²SCAN single point with band energies (4 atoms, 4,096 k-points, bands at 329 k-points, spin-polarised): 24 s on 16 vCPUs (AMD EPYC).", "Our DFT code, r²SCAN single point with density of states (4 atoms, 2,250 k-points, spin-polarised): 29 s on 4 vCPUs (AMD EPYC).", "Our DFT code, r²SCAN+SOC single point with density of states (4 atoms, 2,250 k-points): 31 s on 16 vCPUs (AMD EPYC).", "Together these used 1.7 vCPU-hours."]}}